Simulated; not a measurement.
{"formula": "BaAm2S4", "space_group": "Pnma", "property": "Bader charges", "method": {"name": "r²SCAN+rVV10, with Bader's analysis of the density", "program": "our DFT code", "known_error": "In our tests on over 100 crystals, our DFT code's and VASP's mean charges of an element differed by 0.01 e in the median, and by about 0.3 e at most, in perchlorates, where our DFT code's match a calculation with all the electrons."}, "notes": ["A Bader charge is not an oxidation state: in a salt it's usually smaller, and in an alloy it also counts how the atoms share the space.", "Our own script averages the atoms' charges, and gives any maximum of the density on a bond between two like atoms of a non-metal or metalloid to those atoms.", "Electrons between the atoms, as in an electride, count as an atom's unless the density has a maximum there.", "The values leave out spin–orbit coupling.", "The remaining notes are on the crystal's structure and ground state.", "Nearly all the compounds of Am from which the hull is built are copies of like elements' compounds, so a missing competing phase is likelier than usual.", "A partly filled 5f shell has several states in r²SCAN, and a calculation can end in one that is up to 0.1 eV per atom above the lowest, with another gap and another ranking of the magnetic orders. In our tests against measurement, r²SCAN bound trivalent americium too weakly, by about 0.8 eV for each Am atom, and tetravalent by 0.4. So it can make americium divalent where it really isn't.", "The ground state's moments on americium are the spins alone, without the orbital moments that spin–orbit coupling brings. In trivalent americium, the usual kind, the orbital moment cancels the spin, so americium may really have no moment.", "r²SCAN puts the filled 5f levels of americium too high and the empty ones too low, which can close a gap, and then makes its magnetic order unreliable.", "r²SCAN+rVV10 can give a metal moments that are too large, or that the real one lacks, and can choose the wrong order."], "structure": {"cell": {"a": 12.04, "b": 4.145, "c": 14.733}, "sites": [["Ba", "4c", 0.2485, 0.25, 0.1584], ["Am", "4c", 0.079, 0.25, 0.3924], ["Am", "4c", 0.0755, 0.25, 0.8958], ["S", "4c", 0.0748, 0.25, 0.5795], ["S", "4c", 0.2858, 0.25, 0.824], ["S", "4c", 0.3693, 0.25, 0.5189], ["S", "4c", 0.4869, 0.25, 0.2822]], "relaxed_in": "r²SCAN+rVV10", "starting_structure": "a guess, made by putting other elements into another crystal's structure, with its cell estimated from like compounds, by learned potentials and a fit to DFT's volumes"}, "values": {"mean_charges_e": {"Ba": 1.47, "Am": 1.75, "S": -1.24}, "mean_basin_volumes_Å3": {"Ba": 25.8, "Am": 20.3, "S": 29.3}}, "ground_state": {"method": "r²SCAN+rVV10", "program": "our DFT code", "energy_above_hull_meV_per_atom": 1, "magnetic_order": "ferromagnetic"}, "notes_on_the_results": {"notes": ["The remaining notes are on the crystal's structure and ground state.", "Spin–orbit coupling takes the ground state's density of states at the Fermi level from 0.51 to 0.62 per eV per atom."]}, "run_times": {"this_property": ["Our DFT code, r²SCAN+rVV10 single point with Bader charges (28 atoms, 132 k-points, spin-polarised): 4.2 min on 16 vCPUs (Intel Xeon)."]}}